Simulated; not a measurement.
{"formula": "Ba4LaRu3O12", "space_group": "C2/m", "property": "Mössbauer parameters", "of": {"nucleus": "99Ru"}, "method": {"name": "r²SCAN", "program": "dft", "known_error": "In our tests its isomer shifts missed 11 measured ones by 0.06 mm/s on average, of a range of 1.9."}, "notes": ["The parameters are for atoms at rest. Velocities are for the γ ray of 89.4 keV. The coupling is eQVzz, for the excited level's tabulated quadrupole moment Q of +231 mb (Stone, IAEA, INDC(NDS)-0833, 2021). A site's number counts its element's sites in the structure's order.", "The hyperfine field rests on the calculated magnetic order, leaves out its orbital and dipolar parts, which can be as large, and isn't given as a value. In our tests on two oxides, with parallel spins, it was 0.9 and 2.9 times the measured one.", "The isomer shift is against Ru metal, from the density at the nucleus by a straight line that is fitted to the measured shifts of 11 sites. Four of those are complex ions, which we calculated in salts of our own choice. We haven't compared this nucleus's calculated couplings with measured ones.", "The gradients are those of the magnetic state, whose order, uneven filling of the orbitals or slight distortion can give a site a gradient or an asymmetry that the structure's symmetry forbids.", "The gradient at Ru depends on how its open d shell is filled, which spin–orbit coupling, left out here, can change. In our tests on four salts of Fe with nearly degenerate d orbitals, the splittings were mostly 1.6 to 3 times too large.", "A range runs over a site's atoms, which the magnetic state makes differ.", "The remaining notes are on the crystal's structure and ground state.", "r²SCAN can choose the wrong magnetic order, or give one to a crystal that really has none."], "caution": "The crystal's structure or ground state is in some doubt; see the notes after the results.", "values": {"sites": {"Ru1": {"isomer_shift_mm_per_s": -0.29, "quadrupole_coupling_mm_per_s": -1.15, "Vzz_1e21_V_per_m2": -14.8, "asymmetry": 0.51, "Vzz_axis": "at 67° to its shortest bond (to O)", "contact_hyperfine_field_T": null}, "Ru2": {"isomer_shift_mm_per_s": {"from": -0.05, "to": -0.02}, "quadrupole_coupling_mm_per_s": {"from": -0.61, "to": -0.46}, "Vzz_1e21_V_per_m2": {"from": -7.88, "to": -5.93}, "asymmetry": {"from": 0.06, "to": 0.08}, "contact_hyperfine_field_T": null}}, "mean_isomer_shift_mm_per_s": -0.12}, "structure": {"cell": {"a": 10.269, "b": 5.965, "c": 10.655, "beta": 111.03}, "sites": [["Ba", "4i", 0.1314, 0, 0.3952], ["Ba", "4i", 0.2716, 0, 0.837], ["La", "2a", 0, 0, 0], ["Ru", "2d", 0, 0.5, 0.5], ["Ru", "4i", 0.4276, 0, 0.2462], ["O", "4i", 0.2438, 0, 0.1132], ["O", "4i", 0.3773, 0, 0.6069], ["O", "8j", 0.0113, 0.2668, 0.8435], ["O", "8j", 0.1183, 0.2689, 0.6342]], "relaxed_in": "r²SCAN", "starting_structure": "a calculated one from the Materials Project"}, "ground_state": {"method": "r²SCAN", "program": "dft", "energy_above_hull_meV_per_atom": 3, "magnetic_order": "antiferromagnetic"}, "notes_on_the_results": {"notes": ["At Ru1 the calculation gives a contact hyperfine field of size 19.4 T.", "At Ru2 the calculation gives a contact hyperfine field of size 40.3 T.", "By Löwdin's projections, Ru1's d orbitals hold 6.37 electrons, and dxy + dx²−y² − (dxz + dyz)/2 − dz² is −0.41, with z along the axis of Vzz; Ru2's d orbitals hold 6.11 electrons, and dxy + dx²−y² − (dxz + dyz)/2 − dz² is −0.20, with z along the axis of Vzz. These counts move charge from anions to cations, so they compare only between sites with like neighbours, and to about 0.03 electron. A positive imbalance makes Vzz more positive, but uneven p orbitals, which aren't counted, often outweigh it.", "The remaining notes are on the crystal's structure and ground state.", "In its magnetic order, a distortion shifts atoms by up to 0.02 Å, which is averaged out in the structure that is given.", "Without a U, the gap in r²SCAN of a compound with moments on an open d shell can be several times too narrow.", "The ground state leaves out spin–orbit coupling, which is strong on Ru, and can change or remove the moments, and with them the order and any gap."]}, "run_times": {"this_property": ["r²SCAN single point with electric field gradients (40 atoms, 80 k-points, spin-polarised): 2.4 min on 16 vCPUs (AMD EPYC).", "r²SCAN single point (40 atoms, 80 k-points, spin-polarised): 2.7 min on 16 vCPUs (AMD EPYC).", "Together these used 82 vCPU-minutes."]}}